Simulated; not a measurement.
{"formula": "C13H20N2O", "space_group": "P-1", "property": "point defect", "of": {"defect": "H vacancy", "site": ["H", "2i", 0.0857, 0.2262, 0.514]}, "method": {"name": "DD-RSH-CAM supercell at one k-point, with the atoms held where r²SCAN+rVV10 left them after a search in PBEsol, and corrected for its size", "program": "VASP 6.6.1, with our DFT code for the band gap and the permittivities, and pydefect 0.10.1 for the correction"}, "notes": ["In our tests on nine oxides of Zn, Cd or main-group metals, DD-RSH-CAM's gap was always wider than the measured one, by 0.7 eV on average. So this gap may be too wide, and levels may lie nearer one edge or both than is given.", "The remaining notes are on the crystal's structure and ground state.", "In a crystal of molecules, the gap in r²SCAN+rVV10 was typically 35 to 45% narrower than by G₀W₀ in our tests."], "caution": "Some of these results are doubtful; see the notes after them.", "values": {"host_band_gap_eV": 7.24, "stable_charges": [1, 0, -1], "transition_levels": [{"charges": "+1/0", "above_valence_band_eV": 1.73, "below_conduction_band_eV": 5.51}, {"charges": "0/-1", "above_valence_band_eV": 5.16, "below_conduction_band_eV": 2.07}]}, "structure": {"cell": {"a": 6.942, "b": 8.027, "c": 10.861, "alpha": 89.12, "beta": 87.48, "gamma": 67.04}, "sites": [["C", "2i", 0.096, 0.2055, 0.2237], ["C", "2i", 0.1454, 0.7056, 0.7964], ["C", "2i", 0.1772, 0.6053, 0.9201], ["C", "2i", 0.1994, 0.2007, 0.4363], ["C", "2i", 0.2024, 0.3397, 0.2365], ["C", "2i", 0.1994, 0.3736, 0.3754], ["C", "2i", 0.2043, 0.8081, 0.2443], ["C", "2i", 0.2061, 0.9217, 0.3525], ["C", "2i", 0.2297, 0.8514, 0.8047], ["C", "2i", 0.2637, 0.5712, 0.6937], ["C", "2i", 0.2653, 0.9331, 0.9078], ["C", "2i", 0.3328, 0.0709, 0.8671], ["C", "2i", 0.3373, 0.0689, 0.7401], ["H", "2i", 0.0769, 0.8745, 0.183], ["H", "2i", 0.0598, 0.4899, 0.4044], ["H", "2i", 0.081, 0.6926, 0.9946], ["H", "2i", 0.0857, 0.2262, 0.514], ["H", "2i", 0.1252, 0.4639, 0.1849], ["H", "2i", 0.137, 0.4872, 0.9151], ["H", "2i", 0.1672, 0.1151, 0.1456], ["H", "2i", 0.1956, 0.6838, 0.2798], ["H", "2i", 0.2147, 0.4575, 0.6941], ["H", "2i", 0.2409, 0.6332, 0.6024], ["H", "2i", 0.2436, 0.8974, 1.0019], ["H", "2i", 0.2648, 0.9062, 0.6132], ["H", "2i", 0.3412, 0.5585, 0.9439], ["H", "2i", 0.3529, 0.7728, 0.1916], ["H", "2i", 0.3347, 0.3999, 0.4019], ["H", "2i", 0.3535, 0.1162, 0.4694], ["H", "2i", 0.3634, 0.2763, 0.1995], ["H", "2i", 0.3757, 0.1585, 0.9245], ["H", "2i", 0.3833, 0.1483, 0.6731], ["H", "2i", 0.4312, 0.5168, 0.7094], ["O", "2i", 0.2689, 0.8473, 0.4526], ["N", "2i", 0.15, 0.1012, 0.3386], ["N", "2i", 0.2755, 0.9356, 0.7035]], "relaxed_in": "r²SCAN+rVV10", "starting_structure": "a measured one from the Crystallography Open Database"}, "ground_state": {"method": "r²SCAN+rVV10", "program": "our DFT code", "energy_above_hull_meV_per_atom": 108, "magnetic_order": "none"}, "notes_on_the_results": {"notes": ["Charges from +3 to −1 were calculated, in a supercell of 216 atoms whose images lie 12.5 Å apart. There, at one mean-value k-point, away from Γ, VASP relaxed ten defect structures with PBEsol, and then, with r²SCAN+rVV10, the best at each charge that the defect held. A relaxation stops, often at its first step in the second functional, once it is predicted to gain under 4 meV more in the first or 8 meV in the second, and that gain is counted. One that runs out of steps may have up to 50 meV left. The size correction (after Kumagai and Oba) uses a static permittivity of 2.9 to 3.1 by axis. Of three sites it is on the one that is lowest at a charge of +1, by 0.69 and 2.55 eV in PBEsol. Its other charges were started only there, and on another site its levels may differ. Of the 20 sites that H has, only three were calculated.", "VASP then ran DD-RSH-CAM on three of the defect's structures and on the perfect cell, with the atoms held. Those are the states that were stable in r²SCAN or might become so, and the hybrid hasn't tested any other charge. The valence-band top is the perfect cell's highest level, moved by r²SCAN's step from its k-point to the true top, and the gap of 7.2 eV is DD-RSH-CAM's by our DFT code. DD-RSH-CAM's share of exact exchange falls from 100% at short range to 37% at long range, which is the inverse of the crystal's electronic permittivity, and is half way between at 0.4 Å.", "As the Fermi level rises through the gap, the defect's charge goes from +1 to 0, then −1. (+1/0) lies 1.73 eV above the valence-band top and 5.51 eV below the conduction-band bottom. (0/−1) lies 5.16 eV above the valence-band top and 2.07 eV below the conduction-band bottom.", "Counting from the valence-band top, the study from r²SCAN+rVV10's energies, in HSE06's gap of 5.3 eV, has (+1/0) at 0.71 eV; (0/−1) at 3.91 eV. That puts (+1/0) 4.58 eV and (0/−1) 1.38 eV below HSE06's conduction-band bottom.", "At a charge of +1, its nearest C (at first 1.09 Å away) moves about 0.45 Å outwards. At a charge of 0, with one unpaired electron and 62% of the atoms' spin on one C, its nearest C (at first 1.09 Å away) moves about 0.1 Å outwards. At a charge of −1, its nearest C (at first 1.09 Å away) moves about 0.1 Å inwards.", "At a charge of −1, DD-RSH-CAM leaves a force of 0.7 eV/Å, net of any in the perfect cell, on an atom, so that state might gain up to some tenths of an eV by relaxing.", "The remaining notes are on the crystal's structure and ground state.", "Its volume ends 6% smaller than in the measured structure from which it began. The calculation leaves out thermal and zero-point expansion."], "on_the_method": {"known_error": "This sort of defect wasn't checked systematically, but donors' levels deeper than 0.1 eV were 0.4 eV from measured ones on average, and anion vacancies' 0.2 eV."}}, "run_times": {"this_property": ["Our DFT code, r²SCAN DFPT permittivity and Born charges with their ground state (72 atoms, 18 k-points, further k-points of its own for the field's response): 44 s on 16 vCPUs (Intel Xeon).", "Our DFT code, RPA@r²SCAN dielectric matrix at one q-point with its ground state (72 atoms, 2 k-points, 2,323 empty bands, 100 eV screening cutoff): 3.2 min on 16 vCPUs (Intel Xeon).", "Our DFT code, DD-RSH-CAM single point (72 atoms, 12 k-points): 4.2 min on 16 vCPUs (Intel Xeon).", "Our DFT code, DD-RSH-CAM's screened stand-in single point with band energies (72 atoms, 12 k-points, bands at 2 k-points): 4.2 min on 16 vCPUs (Intel Xeon).", "Our DFT code, r²SCAN single point, 2 runs (72 atoms): 5 s (18 k-points) and 18 s (80 k-points) on 16 vCPUs (AMD EPYC).", "Our DFT code, r²SCAN single point with band energies, 4 runs (72 atoms): from 13 s (18 k-points, bands at 46 k-points) to 25 s (48 k-points, bands at 4 k-points) on 16 vCPUs, summing to 68 s.", "Our DFT code, HSE06 single point with band energies (72 atoms, 12 k-points, bands at 2 k-points): 5.1 min on 16 vCPUs (Intel Xeon).", "Our DFT code, r²SCAN DFPT Γ-point phonons, permittivity and Born charges with their ground state (72 atoms, 18 k-points, further k-points of its own for the field's response): 3.5 min on 16 vCPUs (Intel Xeon).", "pydefect, finite-size charge corrections, 11 runs: 2 to 3 s each on 4 vCPUs, summing to 24 s.", "Its runs, timed or not, include those on the perfect crystal, and the semilocal search for the defect's structures."]}}